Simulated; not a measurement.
{"reaction": "Ge(NEtMe)4 + H2S → Ge(NEtMe)3(SH) + HNEtMe", "what": "Exchange of NEtMe in tetrakis(ethylmethylamino)germane with H2S, in the gas", "ligands": {"NEtMe": "ethylmethylamido", "SH": "sulfanyl"}, "about": "Each species is calculated as one uncharged molecule in vacuum, in its lowest form found, whatever its form in a real solid, liquid or vapour. Molecules are chosen to fill series, and some have never been made.", "series": ["Exchange of NEtMe in M(NEtMe)4 with H2S, in the gas", "Exchange of X in GeX4 with H2S, in the gas", "Exchange of NEtMe in Ge(NEtMe)4 with a co-reactant, in the gas"], "method": {"program": "The DFT code, in Gaussian basis sets, with all electrons and scalar relativity (X2C).", "structures": "Shapes, conformers and spins were searched with the learned potential OrbMol-v2. The lowest few of each spin were then relaxed in PBE0-D3(BJ), which also gave the harmonic vibrations. That used x2c-TZVPPall on C and H, and the energies' basis on other atoms.", "energies": "Single points on those structures, each with a search for lower electronic states, in x2c-TZVPPall (quadruple zeta from K on) with added diffuse functions, and with no counterpoise correction. Open shells are unrestricted, and so is a singlet where that lowers it. Each species has the spin that is lowest in ωB97M-V, which is the main method. ωB97M(2) is a double hybrid.", "thermal_terms": "An ideal gas at 1 bar, of rigid rotors with PBE0-D3(BJ)'s unscaled harmonic vibrations. The entropy of modes under about 100 cm⁻¹ is damped by Grimme's formula. Only one conformer counts, so entropies and free energies of floppy molecules are rough. All the methods share these terms, and the spin–orbit shift.", "charges_and_bond_orders": "Intrinsic charges and spin populations come from the DFT code's own form of intrinsic atomic orbitals, and bond orders are Wiberg–Mayer indices in similar orbitals.", "spin_orbit_coupling": "Only degenerate radicals' first-order lowering is counted, from their PBE0 orbitals, or for a free atom from the DFT code's built-in PBE atom."}, "check_against_measurements": "This reaction counts as unchecked, as the check had too few cases like it. On 30 measured exchange enthalpies (nearly all the mean, per ligand, of replacing all of a centre's halides, methyls or hydrides with HF or water), ωB97M-V is off by a mean of 5 kJ/mol (11%), and passes the marks that were set beforehand.", "check_of_the_search": "Of 139 random reactions that were searched again, with 2.5 times the effort and other random starts, 0 of 263 species and 2 of 32 saddles came out over 4 kJ/mol lower. The largest fall in a barrier was 41 kJ/mol (13%). The reaction enthalpies moved by a mean of 0.1 kJ/mol (0.04%). That leaves out 1 whose repeat hadn't ended.", "products_less_reactants": {"enthalpy_at_298_K_kJ_per_mol": {"ωB97M-V": -26.6, "PBE0-D3(BJ)": -37.7, "r²SCAN-D4": -35.1, "ωB97M(2)": -29.4}, "agreement": "The 4 values agree on its sign. They span 11 kJ/mol, or 42% of ωB97M-V's.", "its_parts_kJ_per_mol": {"ωB97M-V electronic energy": -36.3, "spin–orbit shift": 0.0, "PBE0-D3(BJ) zero-point energy": 12.1, "heating to 298 K": -2.4}, "PBE0-D3(BJ)_entropy_at_298_K_J_per_mol_K": 53, "ωB97M-V_Gibbs_energy_at_1_bar_kJ_per_mol": {"298 K": -42, "500 K": -54, "700 K": -65}, "D3(BJ)_dispersion's_part_of_PBE0's_value_kJ_per_mol": 15.3}, "barrier": {"path": "One step, in the reactant's spin, in which one molecule of the co-reactant binds to the centre, and passes a hydrogen to the leaving ligand's donor atom. No other mechanism was searched, and one may be faster. Any complex of the two reactants isn't calculated here. Where a Lewis acid meets a base such as NH3 or H2O, the barrier from their complex can be higher by 100 kJ/mol or more.", "no_result": "The learned potential OrbMol-v2 found a saddle point, but neither PBE0-D3(BJ) nor ωB97M-V gave one from it that joins these reactants and products. That doesn't show that there is none."}, "species": [{"species": "Ge(NEtMe)4", "name": "tetrakis(ethylmethylamino)germane", "formula": "C12H32GeN4", "spin": "singlet", "starts_relaxed": {"by the learned potential": 84, "by DFT, until clearly higher": 2}, "in_PBE0-D3(BJ)": {"bonds_to_the_centre": [{"ligand": "NEtMe", "count": 4, "distances_Å": {"Ge–N": 1.824}, "bond_order": 0.83, "relaxed_force_constant_N_per_m": 338, "ligand's_intrinsic_charge_e": -0.32}], "angles_degrees": {"N–Ge–N": [104, 112]}, "centre's_charge_e": {"intrinsic": 1.29, "Bader": 2.22}, "dipole_moment_D": 0.0, "highest_filled_level_eV": -5.84, "orbital_gap_eV": 5.61, "zero_point_energy_kJ_per_mol": 1164.8, "entropy_at_298_K_J_per_mol_K": 669, "strongest_harmonic_infrared_bands_[cm⁻¹,km/mol]": [[1029, 331], [1243, 206], [2974, 366], [2998, 314], [3117, 203]], "atoms_Å": "Ge 0.000 0.000 0.000; C -3.091 1.873 -0.054; C -2.563 0.760 -0.950; N -1.785 -0.254 -0.277; C -2.540 -1.177 0.531; H -3.682 2.588 -0.632; H -2.264 2.413 0.413; H -3.730 1.481 0.739; H -3.405 0.270 -1.457; H -1.947 1.197 -1.740; H -1.871 -1.919 0.971; H -3.276 -1.712 -0.083; H -3.090 -0.700 1.356; C -0.186 -0.204 3.604; C -0.532 0.916 2.632; N 0.331 1.017 1.478; C 1.642 1.557 1.731; H 0.828 -0.098 3.994; H -0.258 -1.175 3.110; H -0.870 -0.203 4.456; H -0.513 1.878 3.162; H -1.559 0.784 2.284; H 2.240 0.961 2.435; H 2.204 1.620 0.798; H 1.566 2.570 2.146; C 3.173 -1.731 0.065; C 1.901 -1.913 0.882; N 0.670 -1.689 0.160; C 0.298 -2.729 -0.765; H 3.200 -2.406 -0.792; H 4.058 -1.934 0.674; H 3.245 -0.707 -0.309; H 1.926 -1.236 1.739; H 1.877 -2.929 1.299; H 0.176 -3.685 -0.239; H 1.030 -2.891 -1.569; H -0.655 -2.484 -1.235; C 0.104 0.059 -3.612; C 1.194 0.236 -2.562; N 0.785 0.927 -1.361; C 0.601 2.349 -1.498; H -0.721 -0.533 -3.211; H -0.298 1.020 -3.939; H 0.495 -0.453 -4.494; H 2.040 0.781 -3.002; H 1.581 -0.746 -2.279; H 0.324 2.782 -0.536; H 1.534 2.826 -1.825; H -0.178 2.629 -2.222"}}, {"species": "H2S", "name": "hydrogen sulfide", "formula": "H2S", "smiles": "S", "spin": "singlet"}, {"species": "Ge(NEtMe)3(SH)", "name": "tris(ethylmethylamino)(sulfanyl)germane", "formula": "C9H25GeN3S", "spin": "singlet", "starts_relaxed": {"by the learned potential": 80, "by DFT, until clearly higher": 2}, "in_PBE0-D3(BJ)": {"bonds_to_the_centre": [{"ligand": "NEtMe", "count": 2, "distances_Å": {"Ge–N": 1.814}, "bond_order": 0.86, "relaxed_force_constant_N_per_m": 356, "ligand's_intrinsic_charge_e": -0.3}, {"ligand": "NEtMe", "count": 1, "distances_Å": {"Ge–N": 1.827}, "bond_order": 0.83, "relaxed_force_constant_N_per_m": 322, "ligand's_intrinsic_charge_e": -0.3}, {"ligand": "SH", "count": 1, "distances_Å": {"Ge–S": 2.237}, "bond_order": 0.87, "relaxed_force_constant_N_per_m": 193, "ligand's_intrinsic_charge_e": -0.24}], "angles_degrees": {"N–Ge–N": [105, 113], "N–Ge–S": [104, 109, 113]}, "centre's_charge_e": {"intrinsic": 1.15, "Bader": 2.05}, "dipole_moment_D": 1.65, "highest_filled_level_eV": -6.11, "orbital_gap_eV": 5.83, "zero_point_energy_kJ_per_mol": 899.0, "entropy_at_298_K_J_per_mol_K": 619, "strongest_harmonic_infrared_bands_[cm⁻¹,km/mol]": [[1027, 215], [2978, 245], [3004, 208], [3118, 106], [3124, 110]], "atoms_Å": "Ge 0.000 0.000 0.000; C -2.526 1.503 2.132; C -2.191 1.690 0.659; N -1.744 0.495 -0.024; C -2.772 -0.470 -0.326; H -1.639 1.195 2.690; H -2.891 2.437 2.565; H -3.300 0.747 2.278; H -3.071 2.075 0.128; H -1.413 2.451 0.561; H -3.548 -0.016 -0.955; H -3.269 -0.876 0.566; H -2.344 -1.310 -0.875; C -0.504 -3.113 1.734; C -0.473 -1.671 2.221; N 0.483 -0.813 1.554; C 1.864 -1.033 1.905; H -0.789 -3.156 0.680; H 0.469 -3.595 1.842; H -1.228 -3.697 2.306; H -1.467 -1.232 2.107; H -0.253 -1.652 3.297; H 2.001 -0.914 2.987; H 2.499 -0.298 1.410; H 2.238 -2.030 1.634; C 2.638 -1.522 -1.869; C 1.271 -2.060 -1.470; N 0.193 -1.092 -1.452; C -0.167 -0.559 -2.744; H 2.631 -1.111 -2.880; H 3.383 -2.320 -1.844; H 2.960 -0.732 -1.188; H 0.984 -2.870 -2.154; H 1.336 -2.511 -0.477; H -1.040 0.089 -2.648; H 0.631 0.025 -3.226; H -0.429 -1.377 -3.426; S 1.287 1.828 -0.085; H 1.223 1.892 -1.425"}}, {"species": "HNEtMe", "name": "ethylmethylamine", "formula": "C3H9N", "smiles": "CCNC", "spin": "singlet"}], "run_times": ["search over shapes, conformers and spins, with the learned potential OrbMol-v2, 4 runs (3 to 49 atoms): 16 to 1,790 s each on 4 vCPUs (AMD EPYC).", "PBE0-D3(BJ) relaxations and vibrations, in the DFT code (49 atoms): 670 s on 32 vCPUs (AMD EPYC).", "single points in four functionals, with PBE0's charges and bond orders, in the DFT code (49 atoms): 243 s on 32 vCPUs (AMD EPYC).", "PBE0-D3(BJ) relaxations and vibrations, in the DFT code, 2 runs (3 to 13 atoms): 8 to 25 s each on 4 vCPUs (AMD EPYC).", "single points in four functionals, with PBE0's charges and bond orders, in the DFT code, 2 runs (3 to 13 atoms): 10 to 39 s each on 4 vCPUs (AMD EPYC).", "PBE0-D3(BJ) relaxations and vibrations, in the DFT code (39 atoms): 642 s on 16 vCPUs (AMD EPYC).", "single points in four functionals, with PBE0's charges and bond orders, in the DFT code (39 atoms): 323 s on 16 vCPUs (AMD EPYC).", "search for the saddle point, with the learned potential OrbMol-v2 (52 atoms): 5,032 s on 4 vCPUs (AMD EPYC).", "PBE0-D3(BJ) saddle search and vibrations, in the DFT code (52 atoms): 517 s on 32 vCPUs (AMD EPYC).", "ωB97M-V saddle search, relaxations and vibrations, in the DFT code (52 atoms): 74 s on one H200."]}